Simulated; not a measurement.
{"formula": "Ti12PtAl3", "space_group": "P4/mmm", "property": "a calculation that gave no result", "of": {"calculation": "the spins' linear response", "settings": {"transition": "Néel", "functional": "r2SCAN"}}, "method": {"name": "the spins' linear response, for the crystal as relaxed in r²SCAN", "program": "dft"}, "caution": "The crystal's structure or ground state is in some doubt; see the notes after the results.", "structure": {"cell": {"a": 4.001, "c": 16.419}, "sites": [["Ti", "1a", 0, 0, 0], ["Ti", "1b", 0, 0, 0.5], ["Ti", "2g", 0, 0, 0.2484], ["Ti", "4i", 0, 0.5, 0.1253], ["Ti", "4i", 0, 0.5, 0.3758], ["Pt", "1c", 0.5, 0.5, 0], ["Al", "1d", 0.5, 0.5, 0.5], ["Al", "2h", 0.5, 0.5, 0.2489]], "relaxed_in": "r²SCAN", "starting_structure": "a calculated one from the Alexandria database"}, "ground_state": {"method": "r²SCAN", "program": "dft", "energy_above_hull_meV_per_atom": 66, "magnetic_order": "antiferromagnetic", "kind_of_order_is_decided_in_this_method": false}, "notes_on_the_results": {"notes": ["The calculation in r²SCAN gave no ordering temperature. The response couldn't be completed, as happens where a moment dies on the finer mesh or the state is unstable, so there are no values.", "The remaining notes are on the crystal's structure and ground state.", "The magnetic order is undecided, since the lowest states are too close to rank with confidence. DFT often gives a metal weak moments that the real one lacks, so this one's may not be real."]}, "run_times": {"this_calculation": ["r²SCAN single point (16 atoms, 64 k-points, spin-polarised, light settings): 55 s on 4 vCPUs (Intel Xeon).", "r²SCAN single point with exchange couplings, stopped by an error (16 atoms, 432 k-points, spin-polarised): 30 min on 16 vCPUs (Intel Xeon).", "Together these used 8.0 vCPU-hours."]}}